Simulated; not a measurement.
{"formula": "Rb2S", "space_group": "Fm-3m", "property": "large polarons", "method": {"name": "r²SCAN+rVV10, by Fröhlich's model and Feynman's solution of it, from the band masses, the Born charges and the vibrations at Γ, with the response to a field in r²SCAN", "program": "dft", "known_error": "In our tests on six simple semiconductors and halides, the electrons' coupling lay within 20% of the value that follows from measurements in five (listed by Devreese, arXiv:cond-mat/0004497) and was half of it in CuCl (whose measured phonon we took from memory), and holes, edges of d or f bands and compounds of Pb, Bi or Po weren't tested."}, "notes": ["Masses are in electron masses, at the polar phonons' energy from each band edge, and α is the Fröhlich coupling. The model leaves out short-range forces, which can trap a carrier whatever its α.", "The remaining notes are on the crystal's structure and ground state.", "The gap in r²SCAN+rVV10 is typically 20 to 30% too narrow, by our tests."], "caution": "Some of these results are doubtful; see the notes after them.", "structure": {"cell": {"a": 7.707}, "sites": [["Rb", "8c", 0.25, 0.25, 0.25], ["S", "4a", 0, 0, 0]], "relaxed_in": "r²SCAN+rVV10", "starting_structure": "a measured one from the Crystallography Open Database"}, "values": {"electron_frohlich_coupling": 2.11, "electron_polaron_binding_meV": 57, "electron_polaron_mass_m_e": 0.53, "hole_frohlich_coupling": 7.25, "hole_polaron_binding_meV": null, "hole_polaron_mass_m_e": null, "mean_longitudinal_polar_phonon_meV": 26}, "ground_state": {"method": "r²SCAN+rVV10", "program": "dft", "energy_above_hull_meV_per_atom": 0, "magnetic_order": "none"}, "notes_on_the_results": {"notes": ["ε∞ is 3.00 and ε₀ is 5.64, and 1/ε∞ − 1/ε₀, as a mean over directions, is 0.156. The longitudinal polar modes that screen most lie at about 26 meV.", "Electrons, at Γ: the conductivity mass is 0.35, and α uses ⟨√m⟩² = 0.35. Summed over the polar modes, α is 2.11, and with a mean phonon of 26 meV the length √(ħ/2mω) is 20.3 Å. The polaron is bound by 57.0 meV, and its mass is 0.53.", "Holes, at X: the conductivity mass is 3.6, and α uses ⟨√m⟩² = 4.2, over 2 bands. Summed over the polar modes, α is 7.25, and with a mean phonon of 26 meV the length √(ħ/2mω) is 5.9 Å. The polaron is bound by 223 meV, and its mass is 120. With the band's anisotropy, the coupling is taken to add to the polaron's mass as α = 8.05 would in a round band. The bands' mixing, which is left out, would make the polaron heavier. By direction and band, the masses run from about 1.4 to 58 or more, so one mass stands for them only roughly. The polaron's binding and mass count as no value, since so strongly coupled a carrier may well trap itself and hop, which a large polaron's model doesn't describe."]}, "run_times": {"this_property": ["r²SCAN+rVV10 finite-difference Γ-point phonons with their ground state (3 atoms, 5×5×5 k-mesh): 14 s on 4 vCPUs (AMD EPYC).", "r²SCAN DFPT permittivity and Born charges with their ground state (3 atoms, 5×5×5 k-mesh, further k-points of its own for the field's response): 10 s on 4 vCPUs (AMD EPYC).", "r²SCAN+rVV10 single point with band energies, 2 runs (3 atoms, 5×5×5 k-mesh): 6 s (bands at 49 k-points) and 6 s (bands at 56 k-points) on 4 vCPUs (AMD EPYC).", "Together these used 2.4 vCPU-minutes."]}}